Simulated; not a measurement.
{"formula": "C12H15BN2", "space_group": "P2_1/m", "property": "refractive index and optical absorption", "method": {"name": "r²SCAN+rVV10 by independent particles, moved to HSE06's gap, without excitons, local fields, phonons or spin–orbit coupling", "program": "dft", "known_error": "In our tests on three crystals of molecules or rare-gas atoms the refractive index was 6 to 9% too high, partly because their relaxed cells are denser than the measured ones."}, "notes": ["Local fields, which are strong in a molecule or a molecular ion, would lower the index most along its bonds, and can halve the birefringence.", "The onsets rest on HSE06's gap, which is too narrow in such crystals, and leave out excitons, which lower a real edge and so take back much of that error, or reverse it. In our two tests, that gap lay 0.3 and 0.4 eV above the measured edge of absorption.", "Coordinates of k are in the reciprocal axes of the conventional cell.", "The remaining notes are on the crystal's structure and ground state.", "In a crystal of molecules, the gap in r²SCAN+rVV10 was typically 35 to 45% narrower than by G₀W₀ in our tests."], "values": {"refractive_index_at_long_wavelengths": 1.76, "electronic_permittivity": 3.09, "refractive_index_at_589_nm": 1.8, "refractive_index_at_589_nm_by_polarisation": {"along b": 1.56, "nearly perpendicular to the bc plane": 1.9, "at 4° from c": 1.92}, "birefringence_at_long_wavelengths": 0.319, "birefringence_at_589_nm": 0.358, "abbe_number": 24, "onset_of_direct_absorption_at_1_per_μm_eV": 4.19, "onset_above_band_gap_eV": 0.21, "onset_of_direct_absorption_at_10_per_μm_eV": 4.35, "direct_absorption_at_589_nm_per_μm": 0, "efficiency_of_an_ideal_solar_cell_0.5_μm_thick_by_direct_absorption_percent": 0.0}, "structure": {"cell": {"a": 8.524, "b": 6.852, "c": 9.196, "beta": 98.68}, "sites": [["C", "2e", 0.0058, 0.25, 0.2218], ["C", "2e", 0.0528, 0.25, 0.375], ["C", "2e", 0.2114, 0.25, 0.436], ["C", "2e", 0.274, 0.25, 0.1932], ["C", "2e", 0.326, 0.25, 0.3432], ["C", "2e", 0.613, 0.25, 0.7405], ["C", "2e", 0.6343, 0.25, 0.8923], ["C", "2e", 0.7445, 0.25, 0.6666], ["C", "2e", 0.7863, 0.25, 0.9751], ["C", "2e", 0.8928, 0.25, 0.7491], ["C", "4f", 0.2683, 0.5557, 0.7908], ["H", "2e", 0.0206, 0.25, 0.9651], ["H", "2e", 0.2454, 0.25, 0.5545], ["H", "2e", 0.3582, 0.25, 0.1154], ["H", "2e", 0.452, 0.25, 0.3846], ["H", "2e", 0.494, 0.25, 0.6792], ["H", "2e", 0.5321, 0.25, 0.9494], ["H", "2e", 0.7315, 0.25, 0.5478], ["H", "2e", 1.0019, 0.25, 0.7024], ["H", "2e", 0.9619, 0.25, 0.4458], ["H", "4f", 0.2255, 0.0819, 0.8316], ["H", "4f", 0.2499, 0.5472, 0.6704], ["H", "4f", 0.3968, 0.5591, 0.8265], ["B", "2e", 0.8184, 0.25, 0.1529], ["N", "2e", 0.1207, 0.25, 0.1346], ["N", "2e", 0.9082, 0.25, 0.8966]], "relaxed_in": "r²SCAN+rVV10", "starting_structure": "a measured one from the Crystallography Open Database"}, "ground_state": {"method": "r²SCAN+rVV10", "program": "dft", "energy_above_hull_meV_per_atom": 222, "magnetic_order": "none"}, "notes_on_the_results": {"notes": ["Every transition is moved up by 0.83 eV, which makes the least direct gap 4.09 eV, as in HSE06. The band gap in HSE06 is 3.99 eV, and without phonons nothing is absorbed between the two.", "The transition across r²SCAN+rVV10's least direct gap, at a point near k = (0.31, 0, −0.33), is weak: its Kane energy 2|p|²/m is 0.01 eV, as a mean over polarisations. The first transition at that point whose mean Kane energy is 1 eV or more lies 1.32 eV higher.", "Some polarisation reaches 1 per μm at 4.15 eV, and at 4.33 eV all of them do, a spread of 0.18 eV. The first polarisation lies perpendicular to the ab plane and the last at 34° from a, 54° apart.", "Up to 11 eV, the mean ε₂, smoothed by 0.1 eV, has 5 peaks, of which the lowest in energy and the most prominent are 1.1 at 4.5 eV, 3.1 at 5.7 eV, 4.2 at 6.5 eV and 3.0 at 7.0 eV.", "The remaining notes are on the crystal's structure and ground state.", "Its volume ends 9% smaller than in the measured structure from which it began. The calculation leaves out thermal and zero-point expansion."]}, "run_times": {"this_property": ["HSE06 single point with band energies (60 atoms, 12 k-points, bands at 7 k-points): 40 s on 16 vCPUs (Intel Xeon).", "r²SCAN+rVV10 single point with independent-particle optics (60 atoms, 36 k-points, 18-point k-mesh for the optics, 212 bands, k·p interpolation between the k-points): 45 s on 16 vCPUs (Intel Xeon).", "r²SCAN+rVV10 single point with independent-particle optics (60 atoms, 36 k-points, 1 k-point for the optics, 82 empty bands): 12 s on 16 vCPUs (AMD EPYC).", "Together these used 26 vCPU-minutes."]}}